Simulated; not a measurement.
{"formula": "SrMgSi2", "space_group": "Pnma", "property": "relaxed structure and formation energy", "method": {"name": "r²SCAN", "program": "dft", "known_error": "On alloys and other crystals with few anions or none in our tests, it missed measured formation enthalpies by 0.05 eV per atom and volumes by 1.5% on average. Its competing phases and elements may have used any of our builds. Put on one zero, their energies agreed within 0.13 meV per atom in nine of ten, but about one magnetic run in fifty ended in another state."}, "notes": ["A learned potential took the relaxation's first steps, and DFT finished it. No distortion of lower symmetry was looked for, except any that an order of spins or orbitals brings, so the crystal may be unstable against one.", "The hull is built from a list of measured and predicted phases of these elements, in the same method. Most of those were relaxed by a learned potential and then loosely by DFT, which in a few left the potential's cell as it was.", "The states at the Fermi level are averaged over about 0.1 eV.", "A label such as Si1 counts that element's sites, in the structure's order.", "A crystal with this formula and space group has been made, but this one began from another, predicted structure, and needn't have the same arrangement of atoms.", "The formation energy is relative to fcc Sr (ferromagnetic in r²SCAN, unlike the real metal; the moments lower that metal by about 8 meV per Sr atom), hcp Mg and diamond Si."], "values": {"formation_energy_eV_per_atom": -0.376, "energy_above_hull_meV_per_atom": 33, "cohesive_energy_eV_per_atom": 3.59, "band_gap_eV": 0.0, "states_at_fermi_level_per_eV_per_atom": 0.29, "unenhanced_sommerfeld_coefficient_mJ_per_K2_per_mol_of_atoms": 0.68, "density_g_per_cm3": 3.07, "volume_Å3_per_atom": 22.7, "magnetic_order": "none", "dimensions_of_bonding": 3, "is_polar": false, "nearest_neighbours_Å": {"Si–Si": 2.42, "Mg–Si": 2.71, "Sr–Si": 3.22}, "neighbours": {"Sr": "9 Si at 3.22 to 3.44 Å, 4 Mg (2 at 3.57 and 2 at 3.61 Å) and 2 Sr at 3.92 Å", "Mg": "5 Si (2 at 2.71, 2 at 2.77 and 1 at 2.82 Å), 2 Mg at 3.34 Å and 4 Sr (2 at 3.57 and 2 at 3.61 Å)", "Si1": "2 Si at 2.42 Å (109° apart), 2 Mg at 2.71 and 2.82 Å and 5 Sr (2 at 3.22, 2 at 3.37 and 1 at 3.43 Å)", "Si2": "2 Si at 2.42 Å (109° apart), 3 Mg (1 at 2.71 and 2 at 2.77 Å) and 4 Sr (2 at 3.30, 1 at 3.41 and 1 at 3.44 Å)"}, "lowest_mixture_of_other_formulas": [{"formula": "Sr2Mg3Si4", "space_group": "C2/m", "share_of_atoms": 0.75, "formation_energy_eV_per_atom": -0.392, "structure_is_by_analogy": true}, {"formula": "SrSi2", "space_group": "P4_132", "share_of_atoms": 0.25, "formation_energy_eV_per_atom": -0.424, "structure_is_from": "the Materials Project"}], "energy_above_that_mixture_meV_per_atom": 24}, "structure": {"cell": {"a": 8.245, "b": 3.925, "c": 11.223}, "sites": [["Sr", "4c", 0.1233, 0.25, 0.1307], ["Mg", "4c", 0.0152, 0.25, 0.6196], ["Si", "4c", 0.1813, 0.25, 0.8277], ["Si", "4c", 0.2141, 0.25, 0.4269]], "relaxed_in": "r²SCAN", "before_relaxation": {"source": "a calculated one from the Alexandria database", "space_group": "Pnma", "cell": {"a": 8.269, "b": 3.933, "c": 11.247}, "sites": [["Sr", "4c", 0.1235, 0.25, 0.1319], ["Mg", "4c", 0.0139, 0.25, 0.6184], ["Si", "4c", 0.1806, 0.25, 0.8263], ["Si", "4c", 0.2181, 0.25, 0.4279]]}}, "notes_on_the_results": {"notes": ["The crystal lies 33 meV per atom above another structure of this formula, one from the Materials Project in space group Pnma too but with its atoms arranged differently. That structure has a formation energy of −0.410 eV per atom and 22.8 Å³ per atom, and is listed with 32 atoms in its primitive cell. On its own mesh of k-points, that structure's gap is zero in r²SCAN.", "No moments survive from a start with parallel spins.", "It has no gap, as the valence and conduction bands overlap, by at least 0.66 eV."]}, "run_times": {"relaxation_and_ground_state": ["The learned potential PET-MAD, first guess at the structure, which DFT may not use (16 atoms): 14 s on 4 vCPUs (Intel Xeon).", "r²SCAN single point, 2 runs (16 atoms): 12 s (108 k-points, light settings) and 28 s (24 k-points, spin-polarised) on 4 vCPUs (AMD EPYC).", "r²SCAN single point, 2 runs (16 atoms): 9 s (264 k-points) and 14 s (108 k-points, spin-polarised, light settings) on 16 vCPUs.", "r²SCAN relaxation (16 atoms, 120 k-points, 7 steps): 13 s on 16 vCPUs (AMD EPYC).", "r²SCAN single point with band energies, 4 runs (16 atoms, 120 k-points): from 4 s (bands at 25 k-points) to 19 s (bands at 382 k-points) on 16 vCPUs, summing to 45 s.", "Together these used 25 vCPU-minutes."]}}